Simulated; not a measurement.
{"formula": "Ba2Al2Sb3", "space_group": "C2/m", "property": "band gap", "method": {"name": "HSE06, without phonons or spin–orbit coupling, but for the values that name the coupling", "program": "dft", "known_error": "In our tests HSE06 closed several narrow gaps, of up to 0.3 eV, and an optical one of 0.75 eV. A zero can also be false where the real crystal has a lower symmetry."}, "structure": {"cell": {"a": 17.322, "b": 4.631, "c": 13.981, "beta": 124.26}, "sites": [["Ba", "4i", 0.1004, 0, 0.466], ["Ba", "4i", 0.2421, 0, 0.8511], ["Al", "4i", 0.0937, 0, 0.1644], ["Al", "4i", 0.4578, 0, 0.191], ["Sb", "4i", 0.0932, 0, 0.9482], ["Sb", "4i", 0.3522, 0, 0.7015], ["Sb", "4i", 0.4123, 0, 0.3416]], "relaxed_in": "r²SCAN+rVV10", "starting_structure": "a calculated one from the Open Quantum Materials Database"}, "values": {"band_gap_eV": 0.0, "band_gap_with_spin_orbit_eV": 0.0}, "ground_state": {"method": "r²SCAN+rVV10", "program": "dft", "energy_above_hull_meV_per_atom": 81, "band_gap_eV": 0.0, "band_gap_with_spin_orbit_eV": 0.0, "magnetic_order": "none"}, "notes_on_the_results": {"notes": ["When HSE06 is made self-consistent with spin–orbit coupling, there is still no gap."]}, "run_times": {"this_property": ["HSE06 single point with band energies (14 atoms, 36 k-points, bands at 5 k-points): 21 s on 32 vCPUs (AMD EPYC).", "r²SCAN+SOC single point with band energies (14 atoms, 81 k-points, with a search for the band edges over many further k-points): 22 s on 16 vCPUs (AMD EPYC).", "HSE06+SOC single point with band energies (14 atoms, 36 k-points, bands at 2 k-points): 2.4 min on 32 vCPUs (AMD EPYC).", "r²SCAN single point (14 atoms, 20 k-points): 13 s on 4 vCPUs (AMD EPYC).", "r²SCAN single point (14 atoms, 225 k-points): 17 s on 16 vCPUs (AMD EPYC).", "r²SCAN single point with band energies (14 atoms, 108 k-points, bands at 156 k-points): 23 s on 16 vCPUs (AMD EPYC).", "Together these used 1.8 vCPU-hours."]}}